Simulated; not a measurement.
{"formula": "C2H10Ce2F10N2", "space_group": "C2/c", "property": "Seebeck coefficient against doping and temperature", "of": {"carriers": "electrons"}, "method": {"name": "Boltzmann equation at a constant relaxation time, on r²SCAN's bands with spin–orbit coupling and without rVV10", "program": "The DFT code and BoltzTraP2 26.3.1", "known_error": "In our only tests with gaps over 1 eV in r²SCAN, on three oxides and TiCoSb, whose gaps reach 2.2 eV, it fell short of all 14 measured coefficients, typically by a third. Our checks add no k-points between the lines that a note describes, so a value can occasionally be off by several times what they show, above all where many bands cross near an edge, as in a supercell."}, "notes": ["Each mass is that of one parabolic band with as many electrons and the same conductivity or Seebeck coefficient.", "While one sign of carrier conducts, the coefficient depends on how the relaxation time changes with energy, and not on its length. The second set of values has scattering in proportion to the density of states, which in doped crystals missed measurements by more, nearly always falling short, and sometimes had the wrong sign.", "Doping only moves the Fermi level in the static crystal's bands, which is crude at 10²¹ per cm³. Phonon drag and polarons are left out, and whether the crystal can be so doped or so heated isn't calculated.", "The remaining notes are on the crystal's structure and ground state.", "The gap in r²SCAN+rVV10 is typically 20 to 30% too narrow, by our tests."], "caution": "Some of these results are doubtful; see the notes after them.", "structure": {"cell": {"a": 15.71, "b": 7.046, "c": 8.674, "beta": 90.84}, "sites": [["N", "8f", 0.0449, 0.2456, 0.4878], ["H", "8f", -0.001, 0.3086, 0.4173], ["H", "8f", 0.0437, 0.1109, 0.8726], ["H", "8f", 0.0626, 0.0159, 0.6363], ["H", "8f", 0.0632, 0.3439, 0.5695], ["H", "8f", 0.0978, 0.2152, 0.4234], ["Ce", "8f", 0.2202, 0.4076, 0.1707], ["C", "8f", 0.012, 0.0715, 0.5615], ["F", "8f", 0.0805, 0.4279, 0.1709], ["F", "8f", 0.1692, 0.1138, 0.2924], ["F", "8f", 0.1752, 0.1798, 0.9997], ["F", "8f", 0.1795, 0.2729, 0.7068], ["F", "8f", 0.1975, 0.4515, 0.4299]], "relaxed_in": "r²SCAN+rVV10", "starting_structure": "a measured one from the Crystallography Open Database"}, "values": {"net_doping_per_cm3": [1e+18, 1e+19, 1e+20, 1e+21], "seebeck_coefficient_microvolt_per_K": {"300 K": [-831, -633, -434, -234], "600 K": [-880, -681, -483, -283], "900 K": [-906, -708, -510, -311]}, "seebeck_coefficient_with_scattering_by_density_of_states_microvolt_per_K": {"300 K": [-824, -626, -427, -228], "600 K": [-877, -679, -480, -281], "900 K": [-907, -708, -510, -311]}, "seebeck_coefficient_by_axis_microvolt_per_K": {"best conducting": {"300 K": [-836, -637, -438, -237], "600 K": [-880, -682, -483, -284], "900 K": [-908, -709, -511, -312]}, "second": {"300 K": [-824, -625, -427, -228], "600 K": [-878, -680, -481, -282], "900 K": [-904, -705, -507, -308]}, "third": {"300 K": [null, null, null, null], "600 K": [null, null, null, null], "900 K": [null, null, null, null]}}, "conductivity_over_relaxation_time_1e18_per_ohm_m_s": {"300 K": [0.00026, 0.0026, 0.026, 0.24], "600 K": [0.00013, 0.0013, 0.013, 0.12], "900 K": [8.4e-05, 0.00084, 0.0083, 0.081]}, "conductivity_over_relaxation_time_by_axis_1e18_per_ohm_m_s": {"best conducting": {"300 K": [0.00051, 0.0051, 0.051, 0.48], "600 K": [0.00025, 0.0025, 0.025, 0.24], "900 K": [0.00017, 0.0017, 0.016, 0.16]}, "second": {"300 K": [0.00028, 0.0028, 0.027, 0.25], "600 K": [0.00013, 0.0013, 0.013, 0.12], "900 K": [8.5e-05, 0.00085, 0.0085, 0.082]}, "third": {"300 K": [null, null, null, null], "600 K": [null, null, null, null], "900 K": [null, null, null, null]}}, "fermi_level_above_the_conduction_band_bottom_eV": {"300 K": [-0.22, -0.16, -0.1, -0.04], "600 K": [-0.48, -0.36, -0.24, -0.12], "900 K": [-0.75, -0.57, -0.39, -0.21]}, "conductivity_mass_in_electron_masses": {"300 K": [110, 110, 110, 120], "600 K": [220, 220, 220, 230], "900 K": [340, 340, 340, 350]}, "seebeck_mass_in_electron_masses": {"300 K": [14, 14, 14, 13], "600 K": [9.9, 9.9, 9.9, 9.6], "900 K": [8.2, 8.2, 8.1, 8.0]}, "highest_power_factor_over_relaxation_time_1e10_W_per_m_K2_s": {"300 K": 1.3, "600 K": 0.98, "900 K": 0.78}, "doping_at_that_power_factor_per_cm3": {"300 K": 1e+21, "600 K": 1e+21, "900 K": 1e+21}, "seebeck_coefficient_at_that_power_factor_microvolt_per_K": {"300 K": -234, "600 K": -283, "900 K": -311}, "gap_of_these_bands_eV": 2.51}, "ground_state": {"method": "r²SCAN+rVV10", "program": "dft", "energy_above_hull_meV_per_atom": 97, "magnetic_order": "none"}, "notes_on_the_results": {"notes": ["Those differ slightly, which adds to the error of any difference between the runs, and can by itself fail a check.", "The electrons are so heavy that they may hop rather than move in bands, which the calculation assumes.", "The bands have a gap of 2.51 eV, against a gap of 2.64 eV without spin–orbit coupling. r²SCAN puts empty f bands too low and filled ones too high, so these results would be unreliable if the narrow f bands of Ce lay near a band edge, which this calculation doesn't tell.", "Within 0.3 eV of their bottom, the conduction bands have minima at Γ (one valley, shared by 2 bands), at the zone-boundary point k = (0, 0, 0.5) (one valley, 0.04 eV higher), at Γ (one valley, 0.06 eV higher), at the zone-boundary point k = (0, 0, 0.5) (one valley, shared by 2 bands, 0.08 eV higher) and further off at other points. Here k is in the reciprocal axes of the conventional cell. Valleys with a barrier of under 15 meV between them count as one. Where two bands cross, the interpolation can make the crossing look like a valley.", "The electrons are so heavy that their band is probably the f band of Ce, so these values are unreliable.", "The sums count the calculated bands' states within 1.2 eV of the band edges, with BoltzTraP2's limit on the Fermi function's argument (fd._FD_XMAX) set to 60. For the second set, our script finds the mean squared velocity at each energy in bins of 0.005 meV, on up to eight randomly shifted k-meshes.", "BoltzTraP2 interpolated the bands from 447 k-points that symmetry leaves distinct, and misses further points near the edges by about 1 meV. The crystal's lattice planes lie up to 8.7 Å apart, so each k-point near a band edge was put on a line of 16 across the zone, at right angles to those planes. As a check, the sums were repeated with lines of half as many, and with a Fourier series that is smoother from one line to the next, each time with other random shifts. That changes the given tables of Seebeck coefficients and conductivities by 5% or less, with a coefficient's size taken as at least 86 μV/K and at most 500. Any that it changes by over 5%, or doesn't give, is null, as is an axis's coefficient wherever its conductivity is. So is any mass or power factor that rests on one, or itself changes by over 10%, or whose best doping isn't settled.", "The values without an axis are for grains of all orientations side by side. In so low a symmetry the axes are the conductivity's principal ones, which are found anew at each doping and temperature. It can conduct under 5% as well along the third as it does at best, so the coefficient there is of little use.", "The highest power factor is sought among the dopings of 10¹⁷ to 10²¹ per cm³ that give the coefficient the carriers' own sign, and leave the Fermi level within 0.5 eV of the gap. At 300, 600 and 900 K it is still rising at one of those limits."]}, "run_times": {"this_property": ["r²SCAN single point, 2 runs (52 atoms): 9 s (24 k-points) and 18 s (100 k-points) on 16 vCPUs (AMD EPYC).", "r²SCAN single point with band energies, 2 runs (52 atoms, 24 k-points): 14 s (bands at 21 k-points) and 22 s (bands at 64 k-points) on 16 vCPUs (AMD EPYC).", "r²SCAN+SOC single point with band energies, 2 runs (52 atoms, 24 k-points): 39 s (bands at 31 k-points) and 51 s (bands at 24 k-points) on 16 vCPUs (Intel Xeon).", "r²SCAN+SOC single point with band energies, 3 runs (52 atoms, 24 k-points): from 38 min to 54 min (both of those: bands at 141 k-points) on 16 vCPUs (Intel Xeon), summing to 2.4 h.", "BoltzTraP2, band interpolation and Boltzmann transport, 3 runs (52 atoms, 61 bands): from 35 s to 47 s (both of those: 447 irreducible k-points) on 4 vCPUs (AMD EPYC), summing to 2.1 min.", "BoltzTraP2, band interpolation and search for valleys (52 atoms, 61 bands, 31 irreducible k-points): 4 s on 4 vCPUs (AMD EPYC).", "Together these used 40 vCPU-hours."]}}